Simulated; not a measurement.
{"formula": "Y2Ir3PdGa4", "space_group": "P-4m2", "property": "electric field gradients and quadrupole couplings", "method": {"name": "r²SCAN", "program": "our DFT code", "known_error": "These runs use's own PAW data, which differ from the ground state's."}, "notes": ["The gradients are for atoms at rest. Vzz is the tensor's principal value of largest size. A coupling is the size of eQVzz/h, for the isotope's tabulated quadrupole moment Q (Stone, IAEA, INDC(NDS)-0833, 2021). A site's number counts its element's sites in the structure's order.", "Spin–orbit coupling is left out, which can move the gradients at and beside Ir. In our tests it moved some heavy elements' by next to nothing, and Bi's in Bi₂Se₃ by over half."], "caution": "Some of these results are doubtful; see the notes after them.", "structure": {"cell": {"a": 4.151, "c": 10.413}, "sites": [["Y", "2g", 0, 0.5, 0.2491], ["Ir", "1a", 0, 0, 0], ["Ir", "2g", 0, 0.5, 0.6358], ["Pd", "1b", 0.5, 0.5, 0], ["Ga", "1c", 0.5, 0.5, 0.5], ["Ga", "1d", 0, 0, 0.5], ["Ga", "2g", 0, 0.5, 0.87]], "relaxed_in": "r²SCAN", "starting_structure": "a calculated one from the Alexandria database"}, "values": {"sites": {"Y": {"Vzz_1e21_V_per_m2": 3.73, "asymmetry": 0.42}, "Ir1": {"Vzz_1e21_V_per_m2": 13.8, "asymmetry": 0.0, "Vzz_axis": "along c", "isotope": "191Ir", "quadrupole_coupling_size_MHz": 272, "highest_NQR_line_MHz": 136}, "Ir2": {"Vzz_1e21_V_per_m2": -9.64, "asymmetry": 0.0, "Vzz_axis": "along c (towards a neighbouring Ga)", "isotope": "191Ir", "quadrupole_coupling_size_MHz": 190, "highest_NQR_line_MHz": 95.1}, "Pd": {"Vzz_1e21_V_per_m2": 9.08, "asymmetry": 0.0, "isotope": "105Pd", "quadrupole_coupling_size_MHz": 145, "highest_NQR_line_MHz": 43.5}, "Ga1": {"Vzz_1e21_V_per_m2": -2.15, "asymmetry": 0.0, "isotope": "69Ga", "quadrupole_coupling_size_MHz": 8.9, "highest_NQR_line_MHz": 4.45}, "Ga2": {"Vzz_1e21_V_per_m2": -2.65, "asymmetry": 0.0, "isotope": "69Ga", "quadrupole_coupling_size_MHz": 11.0, "highest_NQR_line_MHz": 5.48}, "Ga3": {"Vzz_1e21_V_per_m2": 5.61, "asymmetry": 0.88, "isotope": "69Ga", "quadrupole_coupling_size_MHz": 23.2, "highest_NQR_line_MHz": 13.0}}}, "ground_state": {"method": "r²SCAN", "program": "our DFT code", "energy_above_hull_meV_per_atom": 21, "magnetic_order": "none"}, "notes_on_the_results": {"notes": ["By Löwdin's projections in our DFT code, Ir1's d orbitals hold 8.13 electrons, and dxy + dx²−y² − (dxz + dyz)/2 − dz² is −0.07, with z along the axis of Vzz; Ir2's d orbitals hold 8.21 electrons, and dxy + dx²−y² − (dxz + dyz)/2 − dz² is +0.05, with z along the axis of Vzz. These counts move charge from anions to cations, so they compare only between sites with like neighbours, and to about 0.03 electron. A positive imbalance makes Vzz more positive, but uneven p orbitals, which aren't counted, often outweigh it.", "The gradient at Pd is what is left of large parts that cancel. In our repeats of gradients over 0.3 × 10²¹ V/m² that passed our other checks, our DFT code's and VASP's sizes differed by over a quarter at 3 of 36 sites of Pd.", "The gradient at Ir1 and Ir2 is less sure than the known error says.", "At Y, Pd, Ga1, Ga2 and Ga3, a coarser mesh of k-points may change the gradient by up to a quarter, or by 0.04 × 10²¹ V/m² where it is small.", "Where the asymmetry is near 1, Vzz's sign and axis say little."]}, "run_times": {"this_property": ["Our DFT code, r²SCAN single point with electric field gradients (10 atoms, 2,250 k-points): 2.0 min on 4 vCPUs (Intel Xeon).", "Our DFT code, r²SCAN single point with electric field gradients on a coarser k-mesh as a check (10 atoms, 1,014 k-points): 1.9 min on 4 vCPUs (Intel Xeon).", "Our DFT code, r²SCAN single point (10 atoms, 486 k-points): 32 s on 4 vCPUs (AMD EPYC).", "Together these used 18 vCPU-minutes."]}}